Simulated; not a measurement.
{"material": "ScGa₃ on β-Ga₂O₃(100)", "family": "contacts to zinc oxide and gallium oxide", "design": {"semiconductor": "beta-Ga2O3", "face": "(100)", "contact": "ScGa3"}, "name": "ScGa₃ on β-Ga₂O₃(100)", "semiconductor": "beta-Ga2O3", "semiconductor_face": "(100)", "contact": "ScGa3", "contact_structure": "relaxed from COD 1523115", "contact_space_group": "Pm-3m", "spin": "none, so any magnetic order is left out", "terminating_element": null, "segregated_element": null, "method": "Periodic cells of alternating semiconductor and contact, each with two interfaces and its own orientation of the contact, which takes the strain. The learned potential PET-MAD chose each cell's endings and arrangement. The DFT code then relaxed all but the semiconductor's middle in r²SCAN (PAW, 480 eV). A barrier joins r²SCAN's Fermi level to the bulk's HSE06 band edges through the electrostatic potential in that middle. It and the interface energy are means of the cell's two interfaces. The interface energy is against the bulk semiconductor and the strained contact, whose strain energy is the learned potential's, at the chemical potentials given, which are in the middle of any range that is left free, and against the pure element for any added atoms. That with no reservoir has each cell at the potentials that favour it least, of those that the two crystals allow. A relaxation has settled once its forces are under 0.12 eV/Å and the next step promises under 0.03 eV, or once they are under 0.35 eV/Å and two steps have gained under 0.03 eV.", "check_against_measurements": {"summary": "This method failed its comparison with measurements on such contacts. Against published electron barriers of 28 contacts on ZnO and β-Ga₂O₃, it was 0.57 eV off (root mean square), and 0.28 eV too low on average. The difference between two contacts was 0.75 eV off, which is worse than the 0.25 eV of predicting none, as it makes barriers vary with the metal far more than measured ones do. Compounds and interface energies are unchecked. That comparison came before the search was made to favour stoichiometric faces, and a rerun of most of its cases was still worse than predicting none. The calculated gaps of ZnO and β-Ga₂O₃ are only 2.50 and 4.19 eV, against a measured 3.35 (as quoted in Allen's thesis, University of Canterbury, 2008) and 4.88 (as quoted by Mock et al., Physical Review B 96, 245205, 2017), so hole barriers are probably too low. So these values are this method's, and aren't known to be a real contact's.", "properties": {}}, "notes": ["every interface is clean and at 0 K; the search lets the outer 3 to 4 Å of each crystal mix, which for a reactive metal can take up most or all of the contact, as that may be only 11 Å thick", "the search is short and can miss the lowest arrangement, and the barriers have no image lowering or band bending", "the k-mesh is shifted to leave out the zone's centre, so states at a band's very edge aren't sampled; a negative barrier means that the Fermi level lies in the band, and its size is rough", "in choosing the cells, any more or less O than a stoichiometric face has was priced at whichever end of the semiconductor's range of chemical potentials favours it least"], "caution": "Some of these results are doubtful; see the notes after them.", "electron_barrier_eV": 0.15, "hole_barrier_eV": 4.03, "hse06_band_gap_eV": 4.19, "interface_energy_J_per_m2": -2.23, "interface_energy_with_no_reservoir_J_per_m2": -0.91, "values_are": "means over the cells", "cells_without_a_result": 0, "barrier_standard_error_eV": 0.27, "barrier_standard_error_is": "from the 0.27 eV by which such a contact's cells usually scatter", "chemical_potentials_against_the_elements_eV": {"Ga": -0.35, "O": -3.25, "Sc": -1.04}, "cells": [{"contact_face": "(100)", "contact_strains_percent": [5.5, 0.9], "area_angstrom2": 35.3, "formula": "Ga51O52Sc11", "electron_barrier_eV": 0.15, "hole_barrier_eV": 4.03, "interface_energy_J_per_m2": -2.23, "rough_electron_barriers_at_the_semiconductors_upper_and_lower_faces_from_the_field_in_its_middle_eV": [0.01, 0.3], "k_mesh": [6, 4, 1], "largest_force_eV_per_angstrom": 0.057, "relaxation_settled": true, "thickest_mixed_layer_angstrom": 3.0, "contact_atoms": 29, "contact_atoms_over_3.6_angstrom_from_the_semiconductors": 12, "structure_from_the_learned_potential": {"lattice_angstrom": [[0.0, 5.808, 0.0], [-6.077, 0.0, 0.0], [1.545, -2.689, 41.395]], "species": ["Ga", "Ga", "Ga", "Ga", "Ga", "Ga", "Ga", "Sc", "O", "O", "Sc", "Sc", "O", "O", "O", "O", "O", "Ga", "Ga", "O", "Ga", "Ga", "O", "O", "O", "O", "Ga", "Ga", "Ga", "Ga", "O", "O", "O", "O", "O", "O", "O", "O", "Ga", "Ga", "Ga", "Ga", "O", "O", "O", "O", "Ga", "Ga", "Ga", "Ga", "O", "O", "O", "O", "O", "O", "O", "O", "Ga", "Ga", "Ga", "Ga", "O", "O", "O", "O", "Ga", "Ga", "Ga", "Ga", "O", "O", "O", "O", "O", "O", "O", "O", "Ga", "Ga", "Ga", "Ga", "O", "O", "O", "O", "Ga", "Ga", "O", "O", "Sc", "Sc", "O", "O", "Sc", "Sc", "Ga", "Ga", "Ga", "Ga", "Ga", "Ga", "Ga", "Ga", "Sc", "Sc", "Ga", "Ga", "Ga", "Ga", "Ga", "Ga", "Sc", "Sc"], "cartesian_positions_angstrom": [[0.044, 4.181, -17.817], [-3.109, 4.178, -17.812], [-6.046, 1.171, -17.764], [-3.094, 1.18, -17.751], [-4.575, 2.723, -16.188], [-1.537, 5.562, -16.128], [-1.481, 2.818, -15.762], [-4.559, 1.567, -13.346], [-3.159, 0.13, -13.373], [-5.957, 0.129, -13.365], [-1.522, 1.317, -13.139], [-4.557, 4.474, -13.088], [-3.097, 2.907, -12.87], [-6.015, 2.909, -12.867], [-1.519, 1.518, -11.053], [-4.556, 1.635, -11.036], [-4.555, 4.342, -11.014], [-3.013, 2.958, -10.872], [-0.027, 2.957, -10.871], [-1.519, 4.185, -10.871], [-4.555, 0.108, -9.982], [-1.517, -0.028, -9.978], [-6.069, 0.066, -8.979], [-3.041, 0.068, -8.978], [-6.063, 2.88, -8.943], [-3.052, 2.88, -8.943], [-1.519, 2.914, -7.89], [-4.557, 2.918, -7.862], [-0.001, 5.74, -7.028], [-3.038, 5.739, -7.028], [-1.518, 4.527, -7.026], [-4.557, 4.529, -7.001], [-1.519, 1.343, -6.896], [-4.557, 1.338, -6.888], [-3.035, 0.15, -5.063], [-0.002, 0.15, -5.063], [-3.038, 2.77, -4.931], [0.0, 2.77, -4.931], [-1.519, 1.561, -4.864], [-4.557, 1.561, -4.864], [-3.038, 4.38, -4.054], [0.0, 4.38, -4.054], [-1.519, 4.423, -3.02], [-4.557, 4.423, -3.02], [-1.519, 1.426, -2.931], [-4.557, 1.426, -2.931], [0.0, 1.469, -1.897], [-3.038, 1.469, -1.897], [-1.519, 4.288, -1.087], [-4.557, 4.288, -1.087], [0.0, 3.079, -1.02], [-3.038, 3.079, -1.02], [0.0, 5.69, -0.913], [-3.038, 5.69, -0.913], [-1.519, 4.504, 0.913], [-4.557, 4.504, 0.913], [-1.519, 1.308, 1.02], [-4.557, 1.308, 1.02], [0.0, 0.099, 1.087], [-3.038, 0.099, 1.087], [-1.519, 2.918, 1.897], [-4.557, 2.918, 1.897], [0.0, 2.961, 2.931], [-3.038, 2.961, 2.931], [0.0, 5.772, 3.02], [-3.038, 5.772, 3.02], [-4.557, 0.006, 4.054], [-1.519, 0.006, 4.054], [0.0, 2.826, 4.864], [-3.038, 2.826, 4.864], [-4.557, 1.616, 4.931], [-1.519, 1.616, 4.931], [-4.556, 4.234, 5.078], [-1.519, 4.234, 5.078], [-3.038, 3.051, 6.906], [-0.0, 3.039, 6.915], [-0.001, 5.632, 7.015], [-3.039, 5.642, 7.038], [-4.558, 4.436, 7.044], [-1.521, 4.436, 7.044], [-6.074, 1.44, 7.844], [-3.036, 1.469, 7.848], [-4.557, 1.479, 8.91], [-1.516, 1.48, 8.911], [-4.558, 4.324, 9.036], [-1.522, 4.324, 9.036], [-0.002, 4.326, 10.051], [-3.04, 4.364, 10.054], [-0.003, 0.111, 10.917], [-3.041, 2.784, 10.948], [-1.52, 1.449, 10.956], [-4.559, 1.444, 10.954], [-3.037, 5.8, 11.299], [0.001, 2.898, 11.311], [-6.072, 3.018, 13.535], [-3.027, 5.672, 13.535], [-6.062, 0.101, 13.677], [-3.025, 2.782, 13.669], [-1.514, 1.443, 15.554], [-4.538, 1.446, 15.552], [-4.54, 4.344, 15.579], [-1.507, 4.348, 15.583], [-6.063, 5.8, 17.572], [-3.025, 2.885, 17.621], [-6.065, 2.897, 17.588], [-3.028, 5.785, 17.599], [-4.578, 4.362, 19.595], [-1.485, 1.423, 19.588], [-1.471, 4.365, 19.598], [-4.562, 1.43, 19.592], [-6.065, 5.785, 21.724], [-3.024, 2.898, 21.523], [-6.067, 2.887, 21.587], [-3.026, 5.788, 21.568]]}, "structure_relaxed_in_r2scan": {"lattice_angstrom": [[0.0, 5.808, 0.0], [-6.077, 0.0, 0.0], [1.532, -2.74, 41.381]], "species": ["Ga", "Ga", "Ga", "Ga", "Ga", "Ga", "Ga", "Sc", "O", "O", "Sc", "Sc", "O", "O", "O", "O", "O", "Ga", "Ga", "O", "Ga", "Ga", "O", "O", "O", "O", "Ga", "Ga", "Ga", "Ga", "O", "O", "O", "O", "O", "O", "O", "O", "Ga", "Ga", "Ga", "Ga", "O", "O", "O", "O", "Ga", "Ga", "Ga", "Ga", "O", "O", "O", "O", "O", "O", "O", "O", "Ga", "Ga", "Ga", "Ga", "O", "O", "O", "O", "Ga", "Ga", "Ga", "Ga", "O", "O", "O", "O", "O", "O", "O", "O", "Ga", "Ga", "Ga", "Ga", "O", "O", "O", "O", "Ga", "Ga", "O", "O", "Sc", "Sc", "O", "O", "Sc", "Sc", "Ga", "Ga", "Ga", "Ga", "Ga", "Ga", "Ga", "Ga", "Sc", "Sc", "Ga", "Ga", "Ga", "Ga", "Ga", "Ga", "Sc", "Sc"], "cartesian_positions_angstrom": [[0.054, 4.18, -17.752], [-3.098, 4.183, -17.752], [-6.004, 1.198, -17.756], [-3.112, 1.199, -17.758], [-4.558, 2.745, -16.067], [-1.52, 5.574, -16.012], [-1.523, 2.628, -15.987], [-4.558, 1.571, -13.338], [-3.164, 0.138, -13.302], [-5.952, 0.138, -13.302], [-1.519, 1.356, -13.164], [-4.558, 4.48, -13.114], [-3.098, 2.903, -12.82], [-6.018, 2.903, -12.821], [-1.52, 1.532, -11.019], [-4.558, 1.645, -10.975], [-4.558, 4.338, -10.989], [-3.014, 2.958, -10.867], [-0.025, 2.958, -10.867], [-1.52, 4.182, -10.826], [-4.558, 0.098, -9.974], [-1.52, -0.016, -9.976], [-6.074, 0.062, -8.953], [-3.042, 0.062, -8.953], [-6.065, 2.892, -8.91], [-3.052, 2.892, -8.91], [-1.52, 2.926, -7.885], [-4.558, 2.926, -7.856], [-0.002, 5.742, -7.026], [-3.039, 5.741, -7.026], [-1.52, 4.53, -6.982], [-4.559, 4.53, -6.962], [-1.52, 1.346, -6.874], [-4.559, 1.34, -6.864], [-3.036, 0.16, -5.032], [-0.002, 0.16, -5.032], [-3.038, 2.77, -4.931], [0.0, 2.77, -4.931], [-1.519, 1.561, -4.864], [-4.557, 1.561, -4.864], [-3.038, 4.38, -4.054], [0.0, 4.38, -4.054], [-1.519, 4.423, -3.02], [-4.557, 4.423, -3.02], [-1.519, 1.426, -2.931], [-4.557, 1.426, -2.931], [0.0, 1.469, -1.897], [-3.038, 1.469, -1.897], [-1.519, 4.288, -1.087], [-4.557, 4.288, -1.087], [0.0, 3.079, -1.02], [-3.038, 3.079, -1.02], [0.0, 5.69, -0.913], [-3.038, 5.69, -0.913], [-1.519, 4.504, 0.913], [-4.557, 4.504, 0.913], [-1.519, 1.308, 1.02], [-4.557, 1.308, 1.02], [0.0, 0.099, 1.087], [-3.038, 0.099, 1.087], [-1.519, 2.918, 1.897], [-4.557, 2.918, 1.897], [0.0, 2.961, 2.931], [-3.038, 2.961, 2.931], [0.0, 5.772, 3.02], [-3.038, 5.772, 3.02], [-4.557, 0.006, 4.054], [-1.519, 0.006, 4.054], [0.0, 2.826, 4.864], [-3.038, 2.826, 4.864], [-4.557, 1.616, 4.931], [-1.519, 1.616, 4.931], [-4.556, 4.224, 5.037], [-1.521, 4.224, 5.037], [-3.037, 3.056, 6.868], [0.001, 3.037, 6.877], [0.001, 5.635, 6.949], [-3.037, 5.651, 6.985], [-4.556, 4.441, 7.041], [-1.519, 4.441, 7.041], [-6.076, 1.427, 7.831], [-3.038, 1.472, 7.84], [-4.56, 1.474, 8.871], [-1.516, 1.474, 8.871], [-4.559, 4.334, 8.997], [-1.516, 4.334, 8.997], [0.001, 4.318, 10.04], [-3.038, 4.386, 10.033], [-0.001, 0.126, 10.834], [-3.038, 2.771, 10.831], [-1.518, 1.452, 10.955], [-4.558, 1.45, 10.954], [-3.037, 5.812, 11.274], [0.002, 2.896, 11.291], [-6.071, 2.966, 13.579], [-3.038, 5.742, 13.58], [-6.071, 0.094, 13.801], [-3.031, 2.816, 13.6], [-1.594, 1.49, 15.64], [-4.467, 1.489, 15.642], [-4.466, 4.27, 15.594], [-1.594, 4.271, 15.592], [-6.064, 5.794, 17.459], [-3.027, 2.87, 17.78], [-6.065, 2.887, 17.578], [-3.025, 5.771, 17.6], [-4.588, 4.354, 19.598], [-1.463, 1.4, 19.624], [-1.464, 4.352, 19.597], [-4.587, 1.4, 19.624], [-6.064, 5.772, 21.781], [-3.025, 2.866, 21.542], [-6.063, 2.871, 21.588], [-3.025, 5.765, 21.522]]}}], "notes_on_the_results": {"notes": ["in cell 1 one or more of the contact's atoms have at least four O neighbours, as in their oxide, which the mixed layer's thickness can miss; the barrier is that of this reacted interface", "at electron barriers under 0.31 eV the Fermi level is inside r²SCAN's own conduction band, whose electrons may hold the barrier up", "in its cell the two crystals have mixed, so the interface isn't abrupt: the barrier there is that of the mixed layer found, and not of the contact's own crystal and face, and the interface energy includes the heat of that reaction, as far as this thin cell and short search let it go", "the search could add or remove atoms at the chemical potentials given, as if from a reservoir, and the interface energy includes what that gained; had the two crystals been their only source, with pure elements left over, the same cells would give −0.91 J/m², or less if those elements reacted in turn", "the valence edge is the highest level on the k-mesh, without spin–orbit coupling, so the gap and the hole barrier may be a little over this method's converged values"]}, "run_times": ["structure search with the learned potential PET-MAD, 2 runs (114 to 241 atoms): 560 to 960 s each on 16 vCPUs (AMD EPYC).", "r²SCAN relaxation (114 atoms): 168 s on 16 vCPUs (Intel Xeon).", "r²SCAN single point (114 atoms): 264 s on 16 vCPUs (AMD EPYC)."]}